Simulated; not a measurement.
{"reaction": "Sn(iPr)(NMe2)3 → SnH(NMe2)3 + propene", "what": "β-Hydride elimination from iPr in tris(dimethylamido)(isopropyl)tin, in the gas", "ligands": {"iPr": "isopropyl", "NMe2": "dimethylamido"}, "about": "Each species is calculated as one uncharged molecule in vacuum, in its lowest form found, whatever its form in a real solid, liquid or vapour. Molecules are chosen to fill series, and some have never been made.", "series": ["β-Hydride elimination from iPr in M(iPr)(NMe2)3, in the gas", "β-Hydride elimination from X in Sn(NMe2)3X, in the gas", "β-Hydride elimination from iPr in Sn(iPr)Z3, in the gas"], "method": {"program": "The DFT code, in Gaussian basis sets, with all electrons and scalar relativity (X2C).", "structures": "Shapes, conformers and spins were searched with the learned potential OrbMol-v2. The lowest few of each spin were then relaxed in PBE0-D3(BJ), which also gave the harmonic vibrations. That used x2c-TZVPPall on C and H, and the energies' basis on other atoms.", "energies": "Single points on those structures, each with a search for lower electronic states, in x2c-TZVPPall (quadruple zeta from K on) with added diffuse functions, and with no counterpoise correction. Open shells are unrestricted, and so is a singlet where that lowers it. Each species has the spin that is lowest in ωB97M-V, which is the main method. ωB97M(2) is a double hybrid.", "CCSD(T)": "On restricted Hartree–Fock orbitals, in x2c-TZVPPall, plus MP2's change on going to x2c-QZVPPall with added diffuse functions. Hf to Hg instead have cc-pwCVTZ-PP and cc-pwCVQZ-PP, with core potentials. The valence is correlated, with any shells just under it, and the rest is frozen. It isn't extrapolated to a complete basis.", "thermal_terms": "An ideal gas at 1 bar, of rigid rotors with PBE0-D3(BJ)'s unscaled harmonic vibrations. The entropy of modes under about 100 cm⁻¹ is damped by Grimme's formula. Only one conformer counts, so entropies and free energies of floppy molecules are rough. All the methods share these terms, and the spin–orbit shift.", "charges_and_bond_orders": "Intrinsic charges and spin populations come from the DFT code's own form of intrinsic atomic orbitals, and bond orders are Wiberg–Mayer indices in similar orbitals.", "spin_orbit_coupling": "Its shift is that of self-consistent two-component PBE0, in a triple-zeta basis with spin–orbit core potentials on heavy atoms. A light degenerate radical has its first-order lowering instead, and a free F, Cl or Br atom has its hydride's shift plus that lowering (an atom's from the DFT code's built-in PBE atom)."}, "check_against_measurements": "This kind of step is unchecked, as the check had no such case. On 16 measured enthalpies of reductive elimination (of H2, CH4, SiH4 or a halogen, mostly from groups 13 and 14), ωB97M-V is off by a mean of 11 kJ/mol (3.7%), and passes the marks that were set beforehand.", "check_of_the_search": "Of 139 random reactions that were searched again, with 2.5 times the effort and other random starts, 0 of 263 species and 2 of 32 saddles came out over 4 kJ/mol lower. The largest fall in a barrier was 41 kJ/mol (13%). The reaction enthalpies moved by a mean of 0.1 kJ/mol (0.04%). That leaves out 1 whose repeat hadn't ended.", "products_less_reactants": {"enthalpy_at_298_K_kJ_per_mol": {"ωB97M-V": 101.8, "PBE0-D3(BJ)": 111.2, "r²SCAN-D4": 102.0, "ωB97M(2)": 104.2, "CCSD(T)": 103.6}, "agreement": "The 5 values agree on its sign. They span 9 kJ/mol, or 9% of ωB97M-V's.", "its_parts_kJ_per_mol": {"ωB97M-V electronic energy": 118.7, "spin–orbit shift": 0.1, "PBE0-D3(BJ) zero-point energy": -17.4, "heating to 298 K": 0.5}, "PBE0-D3(BJ)_entropy_at_298_K_J_per_mol_K": 179, "ωB97M-V_Gibbs_energy_at_1_bar_kJ_per_mol": {"298 K": 49, "500 K": 10, "700 K": -28}, "D3(BJ)_dispersion's_part_of_PBE0's_value_kJ_per_mol": 21.4}, "barrier": {"path": "One step, in the reactant's spin, in which a hydrogen moves from the ligand's β carbon to the centre, through a four-membered ring. No other mechanism was searched, and one may be faster.", "search": "It's the lowest found in 48 tries with the learned potential OrbMol-v2, refined in PBE0-D3(BJ). It was followed downhill to both sides in PBE0-D3(BJ) too.", "check_against_measurements": "This reaction counts as unchecked, as the check had too few cases like it. A check on 9 measured activation energies (of β-hydride elimination from alkyls of B, Al and Ga, and of the decay of SiH4, Si2H6 and GeH4) missed its marks, as only 5 gave a saddle in PBE0. With ωB97M-V added for such saddles, 9 of the same cases give one, and ωB97M-V is off by a mean of 10 kJ/mol (6.3%), and most on Si2H6, whose saddle lies under its products. Its changes between like molecules are 83% off, and too few are clear for a verdict.", "from_the_separate_reactants_to_the_saddle_without_tunnelling": {"enthalpy_at_298_K_kJ_per_mol": {"ωB97M-V": 301.1, "PBE0-D3(BJ)": 291.1, "r²SCAN-D4": 274.3, "ωB97M(2)": 303.5, "CCSD(T)": 302.5}, "agreement": "The 5 values agree on its sign. They span 29 kJ/mol, or 10% of ωB97M-V's.", "its_parts_kJ_per_mol": {"ωB97M-V electronic energy": 318.2, "spin–orbit shift": 0.2, "PBE0-D3(BJ) zero-point energy": -15.5, "heating to 298 K": -1.9}, "PBE0-D3(BJ)_entropy_at_298_K_J_per_mol_K": -7, "ωB97M-V_Gibbs_energy_at_1_bar_kJ_per_mol": {"298 K": 303, "500 K": 303, "700 K": 302}, "D3(BJ)_dispersion's_part_of_PBE0's_value_kJ_per_mol": -4.0}, "saddle_in_PBE0-D3(BJ)": {"imaginary_wavenumber_cm⁻¹": 876, "breaking": [{"bond": "C–H", "length_Å": 1.77, "order": 0.27}, {"bond": "Sn–C", "length_Å": 2.405, "order": 0.35}], "forming": [{"bond": "Sn–H", "length_Å": 1.916, "order": 0.41}], "moving_hydrogen's_intrinsic_charge_e": -0.23, "centre's_intrinsic_charge_e": 1.37, "atoms_Å": "Sn 0.000 0.000 0.000; C -1.782 1.598 -0.938; C -2.079 0.255 -1.181; C -1.924 -0.370 -2.540; H -0.226 1.896 -0.148; H -1.408 2.231 -1.734; H -2.232 2.120 -0.104; H -2.783 -0.209 -0.496; H -1.195 0.178 -3.142; H -2.870 -0.366 -3.090; H -1.581 -1.405 -2.481; C 2.240 1.495 -1.363; N 1.620 0.206 -1.210; C 1.738 -0.603 -2.397; H 3.309 1.371 -1.579; H 1.810 2.088 -2.187; H 2.145 2.086 -0.452; H 2.791 -0.853 -2.585; H 1.184 -1.535 -2.282; H 1.364 -0.090 -3.298; C -0.595 -0.862 2.824; N -0.228 0.259 2.000; C -0.600 1.522 2.572; H -1.679 -0.918 3.016; H -0.097 -0.793 3.800; H -0.286 -1.797 2.360; H -0.302 2.343 1.917; H -0.103 1.665 3.541; H -1.685 1.609 2.752; C -1.196 -2.857 0.044; N -0.017 -2.061 -0.133; C 1.189 -2.801 0.128; H -1.287 -3.285 1.057; H -1.206 -3.707 -0.657; H -2.100 -2.276 -0.143; H 2.069 -2.173 -0.019; H 1.231 -3.202 1.156; H 1.279 -3.662 -0.551"}}, "rates": {"method": "Transition-state theory for this one path, with no tunnelling or recrossing. It's capped where the step or its reverse would outrun the collisions of hard spheres 5 Å across. It's the forward rate alone, in the high-pressure limit, so a small molecule at a reactor's pressure can be far slower, and a surface far faster. The rates aren't checked against measurements, and an error of 10 kJ/mol changes one 8-fold at 300 °C. The methods share their entropies, whose error can be tenfold too, and isn't in the spread.", "200 °C": {"log10_of_the_rate_per_s": {"ωB97M-V": -20.5, "PBE0-D3(BJ)": -19.4, "r²SCAN-D4": -17.5, "ωB97M(2)": -20.7, "CCSD(T)": -20.6}, "spread_across_methods_in_powers_of_ten": 3.2, "in_ωB97M-V": {"set_by": "the saddle", "ΔH_kJ_per_mol": 301, "log10_of_the_prefactor_of_exp(−ΔH/RT)_per_s": 12.8}}, "300 °C": {"log10_of_the_rate_per_s": {"ωB97M-V": -14.5, "PBE0-D3(BJ)": -13.6, "r²SCAN-D4": -12.1, "ωB97M(2)": -14.7, "CCSD(T)": -14.6}, "spread_across_methods_in_powers_of_ten": 2.7, "in_ωB97M-V": {"set_by": "the saddle", "ΔH_kJ_per_mol": 301, "log10_of_the_prefactor_of_exp(−ΔH/RT)_per_s": 12.9}}, "400 °C": {"log10_of_the_rate_per_s": {"ωB97M-V": -10.3, "PBE0-D3(BJ)": -9.5, "r²SCAN-D4": -8.2, "ωB97M(2)": -10.5, "CCSD(T)": -10.4}, "spread_across_methods_in_powers_of_ten": 2.3, "in_ωB97M-V": {"set_by": "the saddle", "ΔH_kJ_per_mol": 301, "log10_of_the_prefactor_of_exp(−ΔH/RT)_per_s": 13.1}}}, "species": [{"species": "Sn(iPr)(NMe2)3", "name": "tris(dimethylamido)(isopropyl)tin", "formula": "C9H25N3Sn", "spin": "singlet", "starts_relaxed": {"by the learned potential": 32, "by DFT, until clearly higher": 2}, "in_PBE0-D3(BJ)": {"bonds_to_the_centre": [{"ligand": "iPr", "count": 1, "distances_Å": {"Sn–C": 2.159}, "bond_order": 0.81, "relaxed_force_constant_N_per_m": 196, "ligand's_intrinsic_charge_e": -0.23}, {"ligand": "NMe2", "count": 1, "distances_Å": {"Sn–N": 2.021}, "bond_order": 0.8, "relaxed_force_constant_N_per_m": 266, "ligand's_intrinsic_charge_e": -0.38}, {"ligand": "NMe2", "count": 2, "distances_Å": {"Sn–N": 2.033}, "bond_order": 0.77, "relaxed_force_constant_N_per_m": 247, "ligand's_intrinsic_charge_e": -0.38}], "angles_degrees": {"C–Sn–N": [110, 117], "N–Sn–N": [101, 117]}, "centre's_charge_e": {"intrinsic": 1.37, "Bader": 2.0}, "dipole_moment_D": 1.28, "highest_filled_level_eV": -5.6, "orbital_gap_eV": 5.3, "zero_point_energy_kJ_per_mol": 886.8, "entropy_at_298_K_J_per_mol_K": 611, "strongest_harmonic_infrared_bands_[cm⁻¹,km/mol]": [[988, 321], [1239, 170], [2944, 487], [2952, 215], [2998, 392]], "atoms_Å": "Sn 0.000 0.000 0.000; C -2.275 1.292 -1.538; C -1.793 -0.112 -1.196; C -1.530 -0.939 -2.447; H -1.533 1.830 -2.134; H -3.196 1.249 -2.130; H -2.477 1.892 -0.649; H -2.548 -0.613 -0.584; H -0.764 -0.477 -3.074; H -2.439 -1.019 -3.053; H -1.194 -1.952 -2.214; C 2.369 0.195 -1.846; N 1.615 0.885 -0.833; C 1.657 2.318 -0.971; H 2.040 0.439 -2.870; H 3.434 0.458 -1.783; H 2.287 -0.886 -1.717; H 1.293 2.667 -1.951; H 1.052 2.797 -0.199; H 2.687 2.687 -0.864; C 0.786 1.462 2.502; N -0.319 1.190 1.617; C -1.578 1.118 2.311; H 0.895 0.711 3.302; H 0.656 2.437 2.991; H 1.724 1.495 1.944; H -2.396 0.906 1.617; H -1.807 2.076 2.798; H -1.601 0.346 3.098; C 1.959 -2.010 1.070; N 0.712 -1.869 0.361; C -0.213 -2.934 0.652; H 2.467 -2.939 0.775; H 1.833 -2.045 2.165; H 2.628 -1.179 0.837; H -1.150 -2.800 0.105; H 0.204 -3.903 0.345; H -0.462 -3.017 1.723"}}, {"species": "SnH(NMe2)3", "name": "tris(dimethylamido)hydridotin", "formula": "C6H19N3Sn", "spin": "singlet", "starts_relaxed": {"by the learned potential": 32, "by DFT, until clearly higher": 2}, "in_PBE0-D3(BJ)": {"bonds_to_the_centre": [{"ligand": "H", "count": 1, "distances_Å": {"Sn–H": 1.714}, "bond_order": 0.87, "relaxed_force_constant_N_per_m": 212, "ligand's_intrinsic_charge_e": -0.16}, {"ligand": "NMe2", "count": 2, "distances_Å": {"Sn–N": 2.024}, "bond_order": 0.79, "relaxed_force_constant_N_per_m": 258, "ligand's_intrinsic_charge_e": -0.38}, {"ligand": "NMe2", "count": 1, "distances_Å": {"Sn–N": 2.014}, "bond_order": 0.81, "relaxed_force_constant_N_per_m": 275, "ligand's_intrinsic_charge_e": -0.36}], "angles_degrees": {"H–Sn–N": [107, 121], "N–Sn–N": [101, 102, 119]}, "centre's_charge_e": {"intrinsic": 1.28, "Bader": 1.99}, "dipole_moment_D": 0.43, "highest_filled_level_eV": -5.73, "orbital_gap_eV": 5.46, "zero_point_energy_kJ_per_mol": 660.1, "entropy_at_298_K_J_per_mol_K": 525, "strongest_harmonic_infrared_bands_[cm⁻¹,km/mol]": [[991, 306], [1238, 202], [1908, 156], [2953, 637], [3005, 340]], "atoms_Å": "Sn 0.000 0.000 0.000; H -0.295 0.642 1.562; C 1.954 -2.039 -1.004; N 1.525 -1.320 0.169; C 1.686 -2.078 1.383; H 1.816 -1.429 -1.899; H 3.023 -2.285 -0.933; H 1.413 -2.988 -1.153; H 2.744 -2.323 1.545; H 1.132 -3.031 1.379; H 1.351 -1.502 2.249; C 2.010 1.629 -1.520; N 0.645 1.167 -1.510; C -0.268 2.086 -2.141; H 2.661 0.913 -1.015; H 2.369 1.737 -2.552; H 2.137 2.608 -1.030; H -1.290 1.705 -2.093; H -0.256 3.088 -1.683; H -0.010 2.214 -3.201; C -1.799 -1.288 -2.022; N -1.771 -0.657 -0.726; C -2.766 -1.179 0.174; H -1.032 -0.862 -2.672; H -1.639 -2.377 -1.977; H -2.771 -1.124 -2.507; H -2.669 -2.263 0.350; H -3.774 -1.008 -0.227; H -2.714 -0.679 1.144"}}, {"species": "propene", "name": "propene", "formula": "C3H6", "smiles": "C=CC", "spin": "singlet"}], "run_times": ["search over shapes, conformers and spins, with the learned potential OrbMol-v2, 3 runs (9 to 38 atoms): 18 to 748 s each on 4 vCPUs (AMD EPYC).", "PBE0-D3(BJ) relaxations and vibrations, in the DFT code, 2 runs (29 to 38 atoms): 169 to 469 s each on 16 vCPUs (AMD EPYC).", "single points in four functionals, with PBE0's charges and bond orders, in the DFT code, 3 runs (29 to 38 atoms): 111 to 286 s each on 16 vCPUs (AMD EPYC).", "PBE0-D3(BJ) relaxations and vibrations, in the DFT code (9 atoms): 12 s on 4 vCPUs (AMD EPYC).", "single points in four functionals, with PBE0's charges and bond orders, in the DFT code (9 atoms): 27 s on 4 vCPUs (AMD EPYC).", "PBE0 single points without and with spin–orbit coupling, in the DFT code, 2 runs (38 atoms): 31 to 36 s each on 16 vCPUs (AMD EPYC).", "CCSD(T) in a triple-zeta basis, and MP2 in a quadruple-zeta one, in the DFT code, 3 runs (29 to 38 atoms): 39 to 87 s each on one H200.", "PBE0 single points without and with spin–orbit coupling, in the DFT code (29 atoms): 19 s on 8 vCPUs (AMD EPYC).", "PBE0 single points without and with spin–orbit coupling, in the DFT code (9 atoms): 4 s on 4 vCPUs (AMD EPYC).", "CCSD(T) in a triple-zeta basis, and MP2 in a quadruple-zeta one, in the DFT code (9 atoms): 7 s on 8 vCPUs (AMD EPYC).", "search for the saddle point, with the learned potential OrbMol-v2 (38 atoms): 3,307 s on 4 vCPUs (AMD EPYC).", "PBE0-D3(BJ) saddle search and vibrations, in the DFT code (38 atoms): 1,097 s on 16 vCPUs (AMD EPYC)."]}